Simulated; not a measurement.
{"formula": "LaCuW2O8", "space_group": "P-1", "property": "lattice thermal conductivity", "of": {"temperature_K": 600}, "method": {"name": "the phonons' Boltzmann equation with three-phonon, four-phonon and isotope scattering, and wave-like tunnelling between branches, on forces from r²SCAN", "program": "The DFT code, phono3py 4.13 and FourPhonon 1.3, with our own scripts for the force constants", "known_error": "In our tests near 300 K, some in PBEsol, crystals that were too anharmonic for this method or had imaginary modes came out at 0.3 to 4 times the measured value."}, "notes": ["An element's sites are numbered in the order in which the structure lists them.", "Wavevectors q are in the reciprocal axes of the conventional cell.", "The values leave out spin–orbit coupling.", "The remaining notes are on the crystal's structure and ground state.", "r²SCAN binds monovalent Cu in oxides too weakly against divalent Cu and the metal, by about 0.1 eV for each Cu atom in our test against measurement. So it makes Cu₂O unstable against CuO and Cu, though the real one is stable.", "r²SCAN puts Cu's and Ag's filled d levels too high, so such a compound's gap is typically 0.8 to 1.5 eV too narrow, and can close."], "caution": "Some of these results are doubtful; see the notes after them.", "structure": {"cell": {"a": 7.235, "b": 7.453, "c": 7.653, "alpha": 115.33, "beta": 115.44, "gamma": 90.98}, "sites": [["La", "2i", 0.1797, 0.2823, 0.4537], ["Cu", "2i", 0.2252, 0.6914, -0.0341], ["W", "2i", 0.2703, 0.2999, 0.0312], ["W", "2i", 0.3565, 0.9002, 0.7074], ["O", "2i", 0.052, 0.3092, 0.0883], ["O", "2i", 0.1495, 0.9962, 0.8041], ["O", "2i", 0.1802, 0.6476, 0.5567], ["O", "2i", 0.1987, 0.371, 0.8189], ["O", "2i", 0.2942, 0.9856, 0.5136], ["O", "2i", 0.3883, 0.1683, 0.2531], ["O", "2i", 0.4611, 0.5292, 0.2636], ["O", "2i", 0.4814, 0.8261, 0.0116]], "relaxed_in": "r²SCAN", "starting_structure": "a measured one from the Crystallography Open Database"}, "values": {"conductivity_W_per_m_K": null}, "ground_state": {"method": "r²SCAN", "program": "dft", "energy_above_hull_meV_per_atom": 13, "magnetic_order": "none"}, "notes_on_the_results": {"notes": ["The conductivity isn't settled, since at 600 K the calculated widths of its phonons are on average 9.2% of their frequencies, and we trust this perturbation theory only up to 8%. Without four-phonon scattering, whose calculated rates are unsure once they are so high, the mean width would be 6.1%. The fitted force constants give no imaginary phonon.", "The solution itself came to 1.14 W/(m K), as a mean over directions. That and the figures below may be far off, and count as no values. In our tests, crystals that were too anharmonic mostly came out at 0.4 to 0.9 times their measured conductivities, but CuI at 4 times. The force constants were fitted to the forces in 142 randomly displaced supercells, with Born charges found by perturbation theory with r²SCAN.", "By direction, the solution came to 1.24 W/(m K) along a, 1.13 along b and 1.01 along c, and its principal values are 0.99, 1.16 and 1.27. The lowest lies 18° from c.", "The heat capacity is 2.80 MJ/(m³ K). In displacements as large as classical thermal motion's, the cubic forces are 22% of the harmonic ones. The strongest bonds set that figure, which says little of a loosely held atom. Over all the modes, most of which carry little heat, the phonons' widths are on average 9.2% of their frequencies, and would be 6.1% without four-phonon scattering. Four-phonon collisions make 22% of the scattering of those that carry the heat.", "Half of the heat is carried by phonons below 38 cm⁻¹, and nine tenths below 232, in a spectrum that reaches 948. Half is carried by free paths of over 13 nm, in modes that hold 0.35% of the heat capacity. Half is carried by phonons that are faster than 2.2 km/s, and half by those that live longer than 4.8 ps. These medians follow whichever modes still carry the heat, so more scattering can raise them.", "By frequency, in steps of 100 cm⁻¹ from zero, the shares of the heat are 83, 6, 2, 2, 0, 1 and 2%, with 5% above 700. By branch, counted from the lowest at each wavevector, the first 6 carry 28, 30, 20, 1, 0 and 1%, and the other 66 together 20%.", "These are the 8 modes with the largest shares of the heat on this mesh of 245 wavevectors, each with its number of equivalent wavevectors, its frequency, speed and lifetime, and their joint share: branch 3 at q = (0, 1/7, 0), ×2, 34 cm⁻¹, 4.4 km/s, 9.8 ps, 4.7%; branch 3 at q = (1/7, 0, 0), ×2, 40 cm⁻¹, 4.9 km/s, 5.3 ps, 3.3%; branch 2 at q = (1/7, 0, 0), ×2, 17 cm⁻¹, 2.3 km/s, 25 ps, 3.2%; branch 2 at q = (0, 1/7, 0), ×2, 18 cm⁻¹, 2.6 km/s, 19 ps, 3.2%; branch 1 at q = (0, 1/7, 0), ×2, 15 cm⁻¹, 2.1 km/s, 28 ps, 3.0%; branch 3 at q = (1/7, 0, −1/5), ×2, 43 cm⁻¹, 4.2 km/s, 4.9 ps, 2.7%; branch 3 at q = (1/7, −1/7, 0), ×2, 41 cm⁻¹, 4.1 km/s, 5.5 ps, 2.4%; branch 1 at q = (1/7, 0, −1/5), ×2, 19 cm⁻¹, 2.0 km/s, 17 ps, 2.2%. The modes nearest Γ also stand for the longer waves that the mesh misses, so their shares, and those of the lowest frequencies, depend on the mesh. The four-phonon rates are sampled at random, so the lifetime and share of a mode that is scattered mostly that way can be far off.", "It would be 20% higher without four-phonon scattering, the same with one isotope of each element, and the same by relaxation times, which treat every collision as resisting the flow. Tunnelling between modes gives 42% of it, or 0.48 W/(m K), which is left out of the shares of the heat above. Our own correction for the longest sound waves, which phono3py's mesh samples poorly, gives 12% of the conductivity. In grains of 100 nm, whose walls scatter every phonon, it is 1.03 W/(m K), or 90% as much. That includes 0.48 W/(m K) of tunnelling, which was calculated again with the walls' scattering added to the modes' widths. Of the heat in those grains, tunnelling aside, half is carried below 41 cm⁻¹ and nine tenths below 329, and the lowest three branches carry 74%. With tunnelling, the conductivity within such a grain is 1.13 W/(m K) along a, 1.01 along b and 0.94 along c. Tunnelling isn't calculated again for the mean values without four-phonon scattering and with one isotope of each element, but is held at 0.48 W/(m K).", "By the fitted force constants, the lowest optical mode at Γ is 58 cm⁻¹, with 44% of its kinetic energy on Cu, 38% on W (29% on W1) and 12% on La; and the lowest mode of the waves that double the cell, at q = (1/2, 0, 1/2), is 36 cm⁻¹, with 49% of its kinetic energy on W (27% on W2 and 22% on W1), 19% on La, 17% on Cu and 15% on O. Under 40 cm⁻¹ the fit can be off by tens of cm⁻¹, and can hide a weak instability. A mode can be low because its atoms are heavy, so these shares needn't show which atom is held most loosely.", "At 600 K its phonons are strongly damped. Heat then also shifts their frequencies, which is left out, and can change the value by a third or more.", "A separate calculation of its harmonic spectrum, by frozen waves, found no imaginary mode at its own wavevectors."]}, "run_times": {"this_property": ["Drawing of randomly displaced supercells: 6 s on 4 vCPUs (AMD EPYC).", "r²SCAN single point, 109 runs: from 31 s (72 atoms, 6 k-points) to 8.2 min (96 atoms, 12 k-points) on 4 vCPUs, summing to 3.7 h.", "r²SCAN single point, 30 runs: from 8 s (72 atoms, 6 k-points) to 2.1 min (96 atoms, 2×2×2 k-mesh) on 16 vCPUs, summing to 17 min.", "r²SCAN single point, 7 runs: from 4 s (72 atoms, 18 k-points) to 4 s (120 atoms, 6 k-points) on one H100 GPU, summing to 28 s.", "r²SCAN DFPT permittivity and Born charges with their ground state (24 atoms, 48 k-points, further k-points of its own for the field's response): 7 s on one H100 GPU.", "phono3py and FourPhonon, phonon Boltzmann transport with three-phonon scattering and randomly sampled four-phonon processes, after a fit of force constants to given forces (24 atoms, 245 three-phonon q-points): 17 min on 16 vCPUs (Intel Xeon).", "Together these used 24 vCPU-hours and 34 s of an H100."]}}